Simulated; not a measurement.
{"formula": "YScZn2", "space_group": "P4/mmm", "property": "electric field gradients and quadrupole couplings", "method": {"name": "r²SCAN", "program": "dft", "known_error": "In our tests on 74 crystals, 83 quadrupole couplings of various elements lay typically 10% from the measured ones, and within 25% four times in five, though small ones can be far off."}, "notes": ["The gradients are for atoms at rest. Vzz is the tensor's principal value of largest size. A coupling is the size of eQVzz/h, for the isotope's tabulated quadrupole moment Q (Stone, IAEA, INDC(NDS)-0833, 2021)."], "caution": "Some of these results are doubtful; see the notes after them.", "values": {"sites": {"Y": {"Vzz_1e21_V_per_m2": -3.2, "asymmetry": 0.0}, "Sc": {"Vzz_1e21_V_per_m2": 1.36, "asymmetry": 0.0, "Vzz_axis": "along c", "isotope": "45Sc", "quadrupole_coupling_size_MHz": 7.24, "highest_NQR_line_MHz": 1.55}, "Zn": {"Vzz_1e21_V_per_m2": -0.98, "asymmetry": 0.0, "isotope": "67Zn", "quadrupole_coupling_size_MHz": 2.89, "highest_NQR_line_MHz": 0.866}}}, "structure": {"cell": {"a": 3.444, "c": 6.903}, "sites": [["Y", "1a", 0, 0, 0], ["Sc", "1b", 0, 0, 0.5], ["Zn", "2h", 0.5, 0.5, 0.2791]], "relaxed_in": "r²SCAN", "starting_structure": "a calculated one from the Alexandria database"}, "ground_state": {"method": "r²SCAN", "program": "dft", "energy_above_hull_meV_per_atom": 4, "magnetic_order": "none"}, "notes_on_the_results": {"notes": ["At Y and Zn, a coarser mesh of k-points may change the gradient by up to a quarter, or by 0.04 × 10²¹ V/m² where it is small."]}, "run_times": {"this_property": ["r²SCAN single point with electric field gradients (4 atoms, 12,288 k-points): 17 s on 16 vCPUs (AMD EPYC).", "r²SCAN single point with electric field gradients (4 atoms, 4,624 k-points): 22 s on 4 vCPUs (AMD EPYC).", "Together these used 6.0 vCPU-minutes."]}}